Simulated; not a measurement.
{"formula": "TlBS2", "space_group": "R-3m", "property": "spin–orbit splittings at the band edges", "method": {"name": "r²SCAN with spin–orbit coupling", "program": "dft", "known_error": "In our tests on 11 semiconductors with no atom heavier than tellurium, r²SCAN's split-off energies were typically 5% under the measured ones (in Carrier and Wei, arXiv:cond-mat/0403409), while its gaps are usually too narrow, and its spin splittings have had only one test against measurement (Sakano et al., arXiv:1205.3005)."}, "notes": ["The bands, and so the gap, were made self-consistent with spin–orbit coupling, with no atom moved.", "The crystal has an inversion, which with time reversal keeps every level twofold, so no band's spins are split.", "Coordinates of k are in the reciprocal axes of the conventional cell.", "The remaining notes are on the crystal's structure and ground state.", "The gap in r²SCAN is typically 20 to 30% too narrow, by our tests."], "values": {"r²SCAN_gap_without_the_coupling_eV": 2.09, "r²SCAN_gap_with_the_coupling_eV": 1.99, "valence_top_at": "near k = (0, 0.46, 0.42)", "conduction_bottom_at": "near k = (0.08, 0.08, 0)", "valence_spin_splitting_meV": 0, "valence_spin_splitting_coefficient_α_eV_Å": 0, "conduction_spin_splitting_meV": 0, "conduction_spin_splitting_coefficient_α_eV_Å": 0}, "structure": {"cell": {"a": 10.01, "c": 17.75}, "sites": [["Tl", "18h", 0.1338, 0.8662, 0.0919], ["B", "18h", 0.1022, 0.8978, 0.2959], ["S", "18h", 0.1062, 0.8938, 0.7375], ["S", "18h", 0.1256, 0.8744, 0.4056]], "relaxed_in": "r²SCAN", "starting_structure": "a measured one from the Crystallography Open Database"}, "ground_state": {"method": "r²SCAN", "program": "dft", "energy_above_hull_meV_per_atom": 0, "magnetic_order": "none"}, "notes_on_the_results": {"notes": ["Without the coupling, neither edge is a threefold level that lies clear of the other bands, so no split-off energy is given."]}, "run_times": {"this_property": ["r²SCAN+SOC single point with band energies (24 atoms, 3×3×3 k-mesh, with a search for the band edges over many further k-points): 17 s on 16 vCPUs (AMD EPYC)."]}}